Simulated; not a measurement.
{"formula": "Y2CoCrO6", "space_group": "P2_1/c", "property": "band gap and magnetic moments under pressure", "method": {"name": "r²SCAN+U (U = 2.3 eV on Co and 1 eV on Cr), from cells of slightly less and more volume with the shape and atoms relaxed, at 0 K", "program": "dft", "known_error": "In our tests of r²SCAN on nine mostly stiff crystals without moments, the gap's dE/d ln V was on average 1.0 eV from the measured one and its dE/dP 7 meV per GPa, though a soft crystal's error per GPa can be many times that, and those tests say nothing of a magnet's slopes."}, "notes": ["The remaining notes are on the crystal's structure and ground state.", "In our tests on oxides, the gap in r²SCAN with a U missed measured ones by 0.5 eV on average, and was about as often too wide as too narrow.", "r²SCAN+U can choose the wrong magnetic order, or give one to a crystal that really has none."], "caution": "Some of these results are doubtful; see the notes after them.", "structure": {"cell": {"a": 5.2, "b": 5.484, "c": 9.079, "beta": 124.72}, "sites": [["Y", "4e", 0.2317, 0.0681, 0.7497], ["Co", "2a", 0, 0, 0], ["Cr", "2d", 0.5, 0, 0.5], ["O", "4e", 0.1398, 0.2013, 0.4478], ["O", "4e", 0.2509, 0.6965, 0.4485], ["O", "4e", 0.3482, 0.0315, 0.2466]], "relaxed_in": "r²SCAN+U (U = 2.3 eV on Co and 1 eV on Cr)", "starting_structure": "a guess, made by putting other elements into another crystal's structure, and relaxing or resizing it with learned potentials"}, "values": {"gap_slope_with_pressure_meV_per_GPa": 5.7, "gap_slope_with_log_volume_eV": -1.16, "least_direct_gap_slope_with_log_volume_eV": -0.89, "log_moment_slope_with_log_volume": 1.0, "hydrostatic_bulk_modulus_GPa": 203}, "ground_state": {"method": "r²SCAN+U", "program": "dft", "energy_above_hull_meV_per_atom": 6, "band_gap_eV": 1.87, "magnetic_order": "ferromagnetic"}, "notes_on_the_results": {"notes": ["With 2% less and more volume (steps of 0.02 in ln V), and the shape and atoms relaxed, in the same magnetic order, the pressure changes by +4.24 and −3.88 GPa, which is a bulk modulus of 203 GPa. Each 1% of volume changes a by 0.34%, b by 0.33% and c by 0.34%, and the angles too.", "The r²SCAN+U gap changes by +22 meV when squeezed and by −24 meV when stretched, so dE/d ln V is −1.16 eV and dE/dP is 5.7 meV per GPa.", "The least direct gap changes by +16 meV when squeezed and by −19 meV when stretched, so its dE/d ln V is −0.89 eV and its dE/dP is 4.4 meV per GPa.", "The integral of the spin density's size, which is 0.39 μB per atom, changes by −2.06% when squeezed and by +1.96% when stretched, so d ln m/d ln V is 1.00. The net moment doesn't change.", "A slope of under 1 eV in the volume is within the method's error, so even its sign is unsure."]}, "run_times": {"this_property": ["r²SCAN+U relaxation in a fixed cell, 7 runs (20 atoms, 200 k-points, spin-polarised): from 30 s (2 steps) to 58 s (4 steps) on 16 vCPUs, summing to 5.2 min.", "r²SCAN+U single point with band energies, 3 runs (20 atoms, 200 k-points, bands at 54 k-points, spin-polarised): 25 to 30 s each on 16 vCPUs (AMD EPYC), summing to 84 s.", "Together these used 1.8 vCPU-hours."]}}